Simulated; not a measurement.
{"material": "amorphous Si₇₄Y₁₅Ca₁₁ oxynitride with 48% N", "nominal_atomic_percent": {"Ca": 4.46, "N": 28.52, "O": 30.89, "Si": 30.04, "Y": 6.09}, "how_its_cells_were_made": "The learned potential PET-MAD-S 1.6 cooled 6 melts of about 99 atoms (starting temperature 3500 to 4000 K) at 77 to 88 K/ps, with its pressure corrected to DFT's, to 45% of their starting temperature, and then to 300 K in a few ps. VASP, in r²SCAN+rVV10 without spin, then relaxed each glass's atoms and volume at 0 K. Springs kept the hot anions from pairing. So fast a quench leaves more disorder than a real glass has, and the composition may really crystallise or unmix.", "cell": "Number 5 of 6. One cell's values scatter about the glass's.", "atoms_in_the_cell": {"Ca": 4, "N": 28, "O": 31, "Si": 30, "Y": 6}, "structure": {"method": "A learned potential's quench, last relaxed in r²SCAN+rVV10 by our DFT code.", "cubic_cell_side_angstrom": 10.76, "positions_angstrom": {"Ca": [[3.4, 3.7, 6.61], [2.14, 0.55, 8.61], [5.84, 5.8, 8.6], [5.88, 9.74, 4.05]], "N": [[3.77, 0.04, 1.45], [1.19, 10.56, 2.44], [0.12, 6.08, 4.06], [1.61, 0.86, 5.72], [10.74, 5.46, 8.84], [0.42, 9.1, 4.88], [9.69, 1.05, 1.19], [10.69, 3.38, 3.63], [5.24, 3.57, 8.08], [7.56, 10.32, 2.58], [7.03, 2.0, 6.21], [6.31, 10.51, 0.01], [3.65, 10.56, 4.14], [2.52, 3.01, 8.88], [8.67, 5.73, 10.42], [4.59, 2.16, 10.54], [8.11, 3.61, 8.58], [8.28, 8.42, 0.49], [3.56, 5.67, 2.77], [0.56, 7.2, 6.72], [1.74, 1.68, 0.4], [7.93, 2.24, 3.15], [7.93, 5.13, 2.39], [6.46, 1.2, 8.52], [8.7, 6.19, 7.64], [10.01, 8.07, 9.16], [2.6, 9.55, 6.78], [0.02, 10.36, 7.64]], "O": [[1.24, 4.49, 0.24], [9.73, 0.42, 3.85], [7.33, 7.74, 2.99], [6.09, 5.95, 0.34], [6.96, 4.64, 6.46], [4.29, 5.93, 6.44], [10.56, 2.66, 9.65], [4.74, 8.33, 0.56], [4.35, 1.0, 6.55], [5.62, 3.73, 2.56], [0.51, 10.25, 10.32], [8.38, 6.37, 4.91], [2.9, 8.35, 2.6], [6.15, 9.99, 6.57], [0.07, 6.76, 0.57], [4.16, 10.5, 9.6], [8.77, 10.43, 9.53], [7.44, 3.49, 0.69], [1.43, 4.03, 5.69], [4.1, 4.9, 9.94], [9.53, 4.29, 5.83], [4.66, 7.72, 4.44], [3.75, 3.41, 4.45], [2.33, 7.16, 4.92], [9.82, 8.78, 2.63], [2.21, 6.8, 9.72], [3.27, 2.89, 2.1], [4.75, 8.02, 8.18], [7.12, 8.66, 8.74], [6.42, 7.5, 6.34], [6.06, 5.73, 4.29]], "Si": [[4.1, 4.05, 3.04], [9.41, 7.31, 10.58], [0.52, 0.52, 0.91], [3.4, 1.69, 0.95], [7.42, 5.21, 0.67], [10.7, 9.88, 3.47], [1.31, 3.0, 10.06], [0.68, 7.37, 5.06], [0.97, 10.07, 6.29], [5.35, 6.61, 5.47], [8.65, 0.84, 2.51], [4.69, 9.86, 0.33], [6.79, 3.23, 7.48], [7.19, 3.46, 2.37], [5.99, 0.88, 6.94], [10.26, 9.77, 9.07], [10.25, 6.89, 7.91], [4.14, 3.4, 9.36], [5.43, 0.87, 9.75], [3.18, 0.06, 5.74], [6.06, 8.62, 7.51], [3.32, 7.13, 3.63], [7.44, 6.25, 3.61], [8.36, 5.4, 6.21], [0.18, 4.56, 4.86], [0.96, 5.89, 10.13], [2.87, 10.04, 2.74], [7.52, 9.49, 10.1], [8.24, 8.87, 2.17], [9.06, 4.96, 8.87]], "Y": [[9.0, 2.17, 5.11], [8.57, 1.9, 9.99], [3.9, 6.43, 0.6], [1.84, 2.28, 4.04], [10.45, 4.96, 2.16], [2.78, 7.42, 7.39]]}}, "density": {"method": "The volume that VASP's r²SCAN+rVV10 gave after the learned potential's quench.", "known_error": "It was 4% from the measured density (root mean square) in 45 oxide glasses and dense films.", "g_per_cm3": 3.23}, "thermal_conductivity": {"method": "Calculated by the harmonic theory of Allen and Feldman, in r²SCAN+rVV10 without spin, by our plane-wave PAW DFT code. That relaxed the cell's atoms again at its volume, to 0.003 eV/Å, and found its force constants by perturbation theory, at 500 eV and Γ. They were interpolated to 4×4×4 wavevectors, with the long-ranged forces of the Born charges. A mode's diffusivity sums its couplings to the others by the heat flux, and we gave that sum's delta function a Gaussian's standard deviation of 1.5 meV, which is four spacings of the lower half of the modes. The modes have Bose–Einstein statistics, and the structure is frozen at every temperature. Anharmonicity, the long free paths of sound waves, any electrons' heat and a film's interfaces are left out.", "known_error": "It usually reads low, and it failed its check on films. For about 55 bulk oxide glasses at room temperature, it gave a median 0.8 of the measured value, and 0.65 to 1.1 for eight in ten. About a quarter of those were measured as diffusivities, which we multiplied by our own heat capacities. For 19 oxide and nitride films the median was 0.8 too, but that range was 0.5 to 1.6, and it predicted the changes between one laboratory's films no better than assuming none. In–Zn and In–Ga–Zn oxides read 0.45 to 0.75, and no oxide of Hf or Zr could be checked. Other temperatures are nearly unchecked, and the cold values can be much lower still, as Si₃N₄'s was at 100 K.", "at_300_k_w_per_m_k": 0.95, "along_x_y_and_z_at_300_k_w_per_m_k": [0.976, 0.965, 0.91], "by_temperature_w_per_m_k": {"100 K": 0.42, "150 K": 0.619, "200 K": 0.763, "250 K": 0.87, "300 K": 0.95, "400 K": 1.06, "500 K": 1.12, "600 K": 1.17}}, "dielectric_response": {"method": "Perturbation theory in r²SCAN+rVV10 by our DFT code, on a shifted 2×2×2 mesh, with the ions' part from the harmonic modes at Γ. One soft mode can dominate that part in a cell.", "known_error": "These weren't themselves checked against measurements. In 356 oxide cells both constants were a median 2% above those of a method in VASP, whose static constant erred by about 25% against measured oxides. That one was 1.6 to 1.8 times too high for five of nine films with much La or Zr, and only 0.4 to 0.6 of the four highest measured constants, those of Nb₂O₅, SrTa₂O₆, LaLuO₃ and a bismuth borate.", "electronic_dielectric_constant": 3.45, "static_dielectric_constant": 9.17, "mean_born_charges_e": {"Ca": 2.45, "N": -2.38, "O": -1.98, "Si": 3.2, "Y": 3.65}}, "run_times": ["r²SCAN+rVV10 relaxation, perturbation theory with a field and Allen–Feldman sums in our DFT code (99 atoms): 396 s on 16 vCPUs (AMD EPYC)."]}